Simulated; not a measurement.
{"series": "A metal's adatom takes a ligand from the terrace and desorbs (the metal and its face: Ir on Ir(111); the element that it takes: Cl; its other ligands, which are O atoms: 0; the atoms of that element on the cell's terrace: 1)", "what_changes": "the atoms of that element that it already has", "about": "These values are gathered from the members' own records, and the series may have further members that aren't given here. A pair of members is compared in the methods that have both. The methods disagree on it if two put it in opposite orders, each by more than any stated margin, and it's otherwise too close to tell if one is within that margin. Signs are counted likewise. A percentage is null where the mean size is within the margin. Agreement between methods doesn't show that they're right.", "quantities": [{"quantity": "the barrier to the ligand's uptake, from the lowest earlier minimum, in eV", "methods_and_checks": ["Plane-wave PAW DFT on slabs in the DFT code, with no zero-point terms. A learned potential proposed the structures, r²SCAN+rVV10 converged them, and any other method is a single point on those. This sort of step hasn't been checked against measurements. In a related check of 14 measured bonds of H, O, Cl and I atoms to metals, r²SCAN+rVV10 overbound by a mean 12% (28% in the four with a halogen), where RPBE erred by 5%. RPBE has no dispersion term, so can put a state that dispersion binds, as it does a large adsorbed molecule, far too high. The methods' agreement is therefore also counted without it. Each member's path starts from just one arrangement. So a difference of several tenths of an eV, or as much as a barrier itself, may only reflect the side from which the ligand comes, or a missed path."], "members": [{"member": "0", "note": "Its own record lists a doubt. The barrier's saddle is that of the approach across the terrace, with the new bond's atoms still 3.4 Å apart. Its path ends 0.66 eV above the lowest adsorbed product found.", "r²SCAN+rVV10": 0.16, "rev-vdW-DF2": 0.1, "RPBE": 0.04}, {"member": "2", "note": "Another ligand's bond also changes on the way, so the path isn't that of this uptake alone."}, {"member": "3", "note": "Its own record lists a doubt. ", "r²SCAN+rVV10": 0.58, "rev-vdW-DF2": 0.52, "RPBE": 0.55}], "agreement": {"margin": 0.03, "all methods but RPBE": {"on_each_member's_sign": {"agree": 2, "disagree": 0}, "on_each_pair's_order": {"agree": 1, "disagree": 0}}, "all methods": {"on_each_member's_sign": {"agree": 2, "disagree": 0}, "on_each_pair's_order": {"agree": 1, "disagree": 0}}, "rev-vdW-DF2 against r²SCAN+rVV10": {"on_each_member's_sign": {"agree": 2, "disagree": 0}, "on_each_pair's_order": {"agree": 1, "disagree": 0}, "mean_difference": -0.06, "mean_absolute_difference_as_percent_of_the_mean_size": 16.2, "mean_absolute_difference_in_changes_between_members_as_percent_of_their_mean_size": 0.0}, "RPBE against r²SCAN+rVV10": {"on_each_member's_sign": {"agree": 2, "disagree": 0}, "on_each_pair's_order": {"agree": 1, "disagree": 0}, "mean_difference": -0.075, "mean_absolute_difference_as_percent_of_the_mean_size": 20.3, "mean_absolute_difference_in_changes_between_members_as_percent_of_their_mean_size": 21.4}}}, {"quantity": "the reaction energy of the ligand's uptake, to the lowest adsorbed product found, in eV", "methods_and_checks": ["Plane-wave PAW DFT on slabs in the DFT code, with no zero-point terms. A learned potential proposed the structures, r²SCAN+rVV10 converged them, and any other method is a single point on those. This sort of step hasn't been checked against measurements. In a related check of 14 measured bonds of H, O, Cl and I atoms to metals, r²SCAN+rVV10 overbound by a mean 12% (28% in the four with a halogen), where RPBE erred by 5%. RPBE has no dispersion term, so can put a state that dispersion binds, as it does a large adsorbed molecule, far too high. The methods' agreement is therefore also counted without it."], "members": [{"member": "0", "note": "Its own record lists a doubt.", "r²SCAN+rVV10": -1.03, "rev-vdW-DF2": -1.07, "RPBE": -1.43}, {"member": "2", "note": "Its own record lists a doubt.", "r²SCAN+rVV10": 0.04, "rev-vdW-DF2": -0.03, "RPBE": -0.14}, {"member": "3", "note": "Its own record lists a doubt.", "r²SCAN+rVV10": -0.09, "rev-vdW-DF2": -0.02, "RPBE": 0.25}], "agreement": {"margin": 0.03, "all methods but RPBE": {"on_each_member's_sign": {"agree": 1, "disagree": 0, "too_close_to_tell": 2}, "on_each_pair's_order": {"agree": 2, "disagree": 0, "too_close_to_tell": 1}}, "all methods": {"on_each_member's_sign": {"agree": 1, "disagree": 2}, "on_each_pair's_order": {"agree": 2, "disagree": 1}}, "rev-vdW-DF2 against r²SCAN+rVV10": {"on_each_member's_sign": {"agree": 1, "disagree": 0, "too_close_to_tell": 2}, "on_each_pair's_order": {"agree": 2, "disagree": 0, "too_close_to_tell": 1}, "mean_difference": -0.0133, "mean_absolute_difference_as_percent_of_the_mean_size": 15.5, "mean_absolute_difference_in_changes_between_members_as_percent_of_their_mean_size": 13.1}, "RPBE against r²SCAN+rVV10": {"on_each_member's_sign": {"agree": 1, "disagree": 2}, "on_each_pair's_order": {"agree": 2, "disagree": 1}, "mean_difference": -0.08, "mean_absolute_difference_as_percent_of_the_mean_size": 79.3, "mean_absolute_difference_in_changes_between_members_as_percent_of_their_mean_size": 69.2}}}, {"quantity": "the desorption energy of the lowest adsorbed product found, in eV", "methods_and_checks": ["Plane-wave PAW DFT on slabs in the DFT code, with no zero-point terms. A learned potential proposed the structures, r²SCAN+rVV10 converged them, and any other method is a single point on those. This sort of step hasn't been checked against measurements. In a related check of 14 measured bonds of H, O, Cl and I atoms to metals, r²SCAN+rVV10 overbound by a mean 12% (28% in the four with a halogen), where RPBE erred by 5%. RPBE has no dispersion term, so can put a state that dispersion binds, as it does a large adsorbed molecule, far too high. The methods' agreement is therefore also counted without it."], "members": [{"member": "0", "note": "Its own record lists a doubt.", "r²SCAN+rVV10": 5.92, "rev-vdW-DF2": 5.91, "RPBE": 4.88}, {"member": "2", "note": "Its own record lists a doubt.", "r²SCAN+rVV10": 4.71, "rev-vdW-DF2": 4.4, "RPBE": 2.8}, {"member": "3", "note": "Its own record lists a doubt.", "r²SCAN+rVV10": 5.18, "rev-vdW-DF2": 4.63, "RPBE": 2.42}], "agreement": {"margin": 0.03, "all methods but RPBE": {"on_each_member's_sign": {"agree": 3, "disagree": 0}, "on_each_pair's_order": {"agree": 3, "disagree": 0}}, "all methods": {"on_each_member's_sign": {"agree": 3, "disagree": 0}, "on_each_pair's_order": {"agree": 2, "disagree": 1}}, "rev-vdW-DF2 against r²SCAN+rVV10": {"on_each_member's_sign": {"agree": 3, "disagree": 0}, "on_each_pair's_order": {"agree": 3, "disagree": 0}, "mean_difference": -0.29, "mean_absolute_difference_as_percent_of_the_mean_size": 5.5, "mean_absolute_difference_in_changes_between_members_as_percent_of_their_mean_size": 44.6}, "RPBE against r²SCAN+rVV10": {"on_each_member's_sign": {"agree": 3, "disagree": 0}, "on_each_pair's_order": {"agree": 2, "disagree": 1}, "mean_difference": -1.9, "mean_absolute_difference_as_percent_of_the_mean_size": 36.1, "mean_absolute_difference_in_changes_between_members_as_percent_of_their_mean_size": 142.1}}}, {"quantity": "the reaction energy, to the product in the gas, in eV", "methods_and_checks": ["Plane-wave PAW DFT on slabs in the DFT code, with no zero-point terms. A learned potential proposed the structures, r²SCAN+rVV10 converged them, and any other method is a single point on those. This sort of step hasn't been checked against measurements. In a related check of 14 measured bonds of H, O, Cl and I atoms to metals, r²SCAN+rVV10 overbound by a mean 12% (28% in the four with a halogen), where RPBE erred by 5%. RPBE has no dispersion term, so can put a state that dispersion binds, as it does a large adsorbed molecule, far too high. The methods' agreement is therefore also counted without it."], "members": [{"member": "0", "note": "Its own record lists a doubt.", "r²SCAN+rVV10": 4.88, "rev-vdW-DF2": 4.84, "RPBE": 3.45}, {"member": "2", "note": "Its own record lists a doubt.", "r²SCAN+rVV10": 4.76, "rev-vdW-DF2": 4.37, "RPBE": 2.66}, {"member": "3", "note": "Its own record lists a doubt.", "r²SCAN+rVV10": 5.09, "rev-vdW-DF2": 4.62, "RPBE": 2.68}], "agreement": {"margin": 0.03, "all methods but RPBE": {"on_each_member's_sign": {"agree": 3, "disagree": 0}, "on_each_pair's_order": {"agree": 2, "disagree": 1}}, "all methods": {"on_each_member's_sign": {"agree": 3, "disagree": 0}, "on_each_pair's_order": {"agree": 1, "disagree": 1, "too_close_to_tell": 1}}, "rev-vdW-DF2 against r²SCAN+rVV10": {"on_each_member's_sign": {"agree": 3, "disagree": 0}, "on_each_pair's_order": {"agree": 2, "disagree": 1}, "mean_difference": -0.3, "mean_absolute_difference_as_percent_of_the_mean_size": 6.1, "mean_absolute_difference_in_changes_between_members_as_percent_of_their_mean_size": 130.3}, "RPBE against r²SCAN+rVV10": {"on_each_member's_sign": {"agree": 3, "disagree": 0}, "on_each_pair's_order": {"agree": 1, "disagree": 1, "too_close_to_tell": 1}, "mean_difference": -1.98, "mean_absolute_difference_as_percent_of_the_mean_size": 40.3, "mean_absolute_difference_in_changes_between_members_as_percent_of_their_mean_size": 297.0}}}]}